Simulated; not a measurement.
{"formula": "LaRu3Si2", "space_group": "P6/mmm", "property": "Mössbauer parameters", "of": {"nucleus": "99Ru"}, "method": {"name": "r²SCAN", "program": "dft", "known_error": "In our tests its isomer shifts missed 11 measured ones by 0.06 mm/s on average, of a range of 1.9."}, "notes": ["The parameters are for atoms at rest. Velocities are for the γ ray of 89.4 keV. The coupling is eQVzz, for the excited level's tabulated quadrupole moment Q of +231 mb (Stone, IAEA, INDC(NDS)-0833, 2021).", "The isomer shift is against Ru metal, from the density at the nucleus by a straight line that is fitted to the measured shifts of 11 sites. Four of those are complex ions, which we calculated in salts of our own choice. We haven't compared this nucleus's calculated couplings with measured ones.", "Where the asymmetry is near 1, the signs and Vzz's axis say little."], "values": {"sites": {"Ru": {"isomer_shift_mm_per_s": -0.42, "quadrupole_coupling_mm_per_s": 0.58, "Vzz_1e21_V_per_m2": 7.48, "asymmetry": 0.82, "Vzz_axis": "along c"}}}, "structure": {"cell": {"a": 5.937, "c": 3.277}, "sites": [["La", "1a", 0, 0, 0], ["Ru", "3g", 0.5, 0, 0.5], ["Si", "2c", "1/3", "2/3", 0]], "relaxed_in": "r²SCAN", "starting_structure": "a calculated one from the Alexandria database"}, "ground_state": {"method": "r²SCAN", "program": "dft", "energy_above_hull_meV_per_atom": 94, "magnetic_order": "none"}, "notes_on_the_results": {"notes": ["By Löwdin's projections, Ru's d orbitals hold 7.56 electrons, and dxy + dx²−y² − (dxz + dyz)/2 − dz² is +0.15, with z along the axis of Vzz. These counts move charge from anions to cations, so they compare only between sites with like neighbours, and to about 0.03 electron. A positive imbalance makes Vzz more positive, but uneven p orbitals, which aren't counted, often outweigh it.", "The remaining notes are on the crystal's structure and ground state.", "The crystal's relaxation began in space group P6_3/mcm with 12 atoms in the primitive cell, and ended within 0.03 Å of the higher symmetry of space group P6/mmm."]}, "run_times": {"this_property": ["r²SCAN single point with electric field gradients, 2 runs (6 atoms): 23 s (2,299 k-points) and 40 s (4,900 k-points) on 4 vCPUs (Intel Xeon).", "r²SCAN single point (6 atoms, 1,215 k-points): 18 s on 4 vCPUs (Intel Xeon).", "Together these used 5.4 vCPU-minutes."]}}